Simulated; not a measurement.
{"formula": "ZnNiVO4", "space_group": "C222_1", "property": "refractive index and optical absorption", "method": {"name": "r²SCAN+U by independent particles, moved to HSE06's gap, without excitons, local fields, phonons or spin–orbit coupling", "program": "dft", "known_error": "We have no test on magnets, and in our tests on 54 other crystals with direct gaps over 1.2 eV, it missed the refractive index measured below the gap by 3% on average."}, "notes": ["The onsets share the error of HSE06's gap. In our tests on 44 magnetic insulators of 3d metals, HSE06 missed the measured gap, mostly an edge of absorption, by 0.7 eV on average, and was usually too wide.", "The remaining notes are on the crystal's structure and ground state.", "In our tests on oxides, the gap in r²SCAN with a U missed measured ones by 0.5 eV on average, and was about as often too wide as too narrow.", "r²SCAN+U can choose the wrong magnetic order, or give one to a crystal that really has none."], "caution": "Some of these results are doubtful; see the notes after them.", "structure": {"cell": {"a": 8.218, "b": 8.427, "c": 8.386}, "sites": [["Zn", "4a", 0.2495, 0, 0], ["Zn", "4b", 0, 0.2509, 0.25], ["Ni", "8c", 0.1263, 0.1264, 0.626], ["V", "8c", 0.1287, 0.3704, 0.8773], ["O", "8c", 0.1083, 0.3722, 0.6398], ["O", "8c", 0.122, 0.1441, 0.8691], ["O", "8c", 0.121, 0.3893, 0.1067], ["O", "8c", 0.1475, 0.1172, 0.3753]], "relaxed_in": "r²SCAN+U (U = 2.4 eV on Ni and 1 eV on V)", "starting_structure": "a guess, made by putting other elements into another crystal's structure, and relaxing or resizing it with learned potentials"}, "values": {"refractive_index_at_long_wavelengths": 2.18, "electronic_permittivity": 4.74, "refractive_index_at_589_nm": 2.27, "refractive_index_at_589_nm_by_polarisation": {"along a": 2.37, "along b": 2.22, "along c": 2.21}, "birefringence_at_long_wavelengths": 0.128, "birefringence_at_589_nm": 0.156, "abbe_number": 16, "onset_of_direct_absorption_at_1_per_μm_eV": 2.96, "onset_above_band_gap_eV": 0.02, "onset_of_direct_absorption_at_10_per_μm_eV": 3.8, "direct_absorption_at_589_nm_per_μm": 0, "efficiency_of_an_ideal_solar_cell_0.5_μm_thick_by_direct_absorption_percent": 4.2}, "ground_state": {"method": "r²SCAN+U", "program": "dft", "energy_above_hull_meV_per_atom": 0, "magnetic_order": "antiferromagnetic"}, "notes_on_the_results": {"notes": ["Every transition is moved up by 1.59 eV, which makes the least direct gap 2.94 eV, as in HSE06. That is also its band gap.", "The transition across r²SCAN+U's least direct gap is weak: its Kane energy 2|p|²/m is 0.01 eV, as a mean over polarisations (0.03 along a, 0.00 along b and 0.01 along c). Several states lie at each end, and the Kane energy is summed over those at one end. No transition at that point up to 3.0 eV higher has a mean Kane energy of 1 eV.", "The polarisations' onsets lie close together: their spread, from where one reaches 1 per μm to where all do, is 0.06 eV.", "Up to 10 eV, the mean ε₂, smoothed by 0.1 eV, has peaks of 0.69 at 3.2 eV, 3.2 at 4.0 eV, 2.7 at 4.6 eV and 6.3 at 7.9 eV.", "Sunlight (AM1.5G) offers 2.2 mA/cm² above the band gap of 2.94 eV, of which a film 500 nm thick on a mirror, with no reflection at its front, absorbs 1.8. With only the radiative loss of a perfect absorber with that gap, a film's efficiency would be 4.2%. That is as uncertain as the absorption near the edge.", "The shift exceeds the gap that it corrects, so the strength of the absorption near the edge is uncertain. Where that absorption is strong, the index is uncertain too, even at long wavelengths. In a magnet one shift for all transitions is crude, and those within an ion's own shell, which colour many such crystals, are missing."]}, "run_times": {"this_property": ["HSE06 single point with band energies (56 atoms, 8 k-points, bands at 4 k-points, spin-polarised): 64 s on 32 vCPUs (AMD EPYC).", "r²SCAN+U single point with independent-particle optics (56 atoms, 96 k-points, 48-point k-mesh for the optics, 487 bands, k·p interpolation between the k-points, spin-polarised): 5.6 min on 16 vCPUs (AMD EPYC).", "r²SCAN+U single point with independent-particle optics (56 atoms, 96 k-points, 1 k-point for the optics, 148 empty bands, spin-polarised): 7.0 min on 16 vCPUs (AMD EPYC).", "Together these used 3.9 vCPU-hours."]}}